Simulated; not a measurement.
{"series": "SiH3SiH* → SiH3* + SiH*, on the clean faces of conductors", "what_changes": "the face", "about": "These values are gathered from the members' own records, and the series may have further members that aren't given here. A pair of members is compared in the methods that have both. The methods disagree on it if two put it in opposite orders, each by more than any stated margin, and it's otherwise too close to tell if one is within that margin. Signs are counted likewise. A percentage is null where the mean size is within the margin. Agreement between methods doesn't show that they're right.", "quantities": [{"quantity": "the reaction's energy, in eV", "methods_and_checks": ["Plane-wave PAW DFT. rev-vdW-DF2 made the structures and vibrations, from starts that learned potentials proposed, and r²SCAN+rVV10, optB88-vdW and RPBE are single points on those structures. optB88-vdW is close kin to rev-vdW-DF2, so their agreement shows little, and RPBE has no dispersion, so it binds large fragments too weakly. A star marks what is adsorbed. Each fragment is alone in its cell on a clean face, where a film that grows is crowded and rough. Energies are electronic, with no zero-point energy unless they say so. Against 9 binding energies of H, O and small molecules on Ru, Rh and Ir, derived from measurements, the mean absolute error was 0.33 eV (29% of the mean size) in rev-vdW-DF2, 0.49 (43%) in r²SCAN+rVV10, 0.33 (29%) in optB88-vdW and 0.29 (25%) in RPBE. In rev-vdW-DF2, all of them were too strong. RPBE's error is mostly that of NH₃ and two alkanes, which it binds too weakly or not at all. In rev-vdW-DF2, 7 differences between them of over 0.2 eV (0.61 on average) were 25% off, and 100% had the right sign. So rev-vdW-DF2 missed our pass mark (0.2 eV and 25%, with differences under 50% off and 85% right in sign). Trends between faces are barely tested. No measured case had a halogen, a precursor or a large ligand, or was on Mo or a compound."], "members": [{"member": "C49-TiSi₂(021)", "rev-vdW-DF2": -0.62, "r²SCAN+rVV10": -0.74, "optB88-vdW": -0.69, "RPBE": -0.71}, {"member": "C54-TiSi₂(111)", "rev-vdW-DF2": -0.1, "r²SCAN+rVV10": -0.03, "optB88-vdW": 0.06, "RPBE": 0.14}, {"member": "C54-TiSi₂(131)", "rev-vdW-DF2": -0.61, "r²SCAN+rVV10": -0.71, "optB88-vdW": -0.67, "RPBE": -0.66}, {"member": "CoSi(100)", "rev-vdW-DF2": 0.22, "r²SCAN+rVV10": 0.19, "optB88-vdW": 0.3, "RPBE": 0.34}, {"member": "CoSi₂(110)", "rev-vdW-DF2": -0.21, "r²SCAN+rVV10": -0.38, "optB88-vdW": -0.13, "RPBE": -0.29}, {"member": "CoSi₂(111)", "rev-vdW-DF2": -0.66, "r²SCAN+rVV10": -0.94, "optB88-vdW": -0.46, "RPBE": -0.68}, {"member": "CsCl-type RuSi(110)", "note": "SiH3SiH* is 0.37 eV higher in rev-vdW-DF2 in the lowest pose found with no bond past the usual limit.", "rev-vdW-DF2": 0.12, "r²SCAN+rVV10": 0.17, "optB88-vdW": 0.11, "RPBE": 0.08}, {"member": "HfSi(210)", "rev-vdW-DF2": 0.08, "r²SCAN+rVV10": 0.15, "optB88-vdW": 0.1, "RPBE": 0.18}, {"member": "IrSi(011)", "rev-vdW-DF2": -0.91, "r²SCAN+rVV10": -1.1, "optB88-vdW": -0.72, "RPBE": -0.86}, {"member": "MnP-type RhSi(011)", "rev-vdW-DF2": -0.4, "r²SCAN+rVV10": -0.44, "optB88-vdW": -0.39, "RPBE": -0.42}, {"member": "Mo₃Si(110)", "rev-vdW-DF2": -0.11, "r²SCAN+rVV10": -0.2, "optB88-vdW": -0.04, "RPBE": -0.05}, {"member": "Mo₅Si₃(110)", "rev-vdW-DF2": -0.59, "optB88-vdW": -0.65, "RPBE": -0.5}, {"member": "NbSi₂(10-12)", "rev-vdW-DF2": -0.37, "r²SCAN+rVV10": -0.35, "optB88-vdW": -0.5, "RPBE": -0.37}, {"member": "NiSi(010)", "note": "SiH3* has a pose 0.10 eV lower in rev-vdW-DF2 that counts as broken, though its Si–H distance is only 2.08 Å, so its energy depends on where a bond is taken to end.", "rev-vdW-DF2": -0.07, "r²SCAN+rVV10": 0.0, "optB88-vdW": -0.1, "RPBE": -0.1}, {"member": "NiSi(111)", "rev-vdW-DF2": -1.04, "r²SCAN+rVV10": -1.26, "optB88-vdW": -0.92, "RPBE": -0.97}, {"member": "NiSi₂(111)", "rev-vdW-DF2": -0.28, "r²SCAN+rVV10": -0.32, "optB88-vdW": -0.3, "RPBE": -0.22}, {"member": "PtSi(011)", "rev-vdW-DF2": -0.47, "r²SCAN+rVV10": -0.57, "optB88-vdW": -0.45, "RPBE": -0.52}, {"member": "ScSi(010)", "rev-vdW-DF2": -0.36, "r²SCAN+rVV10": -0.4, "optB88-vdW": -0.41, "RPBE": -0.53}, {"member": "TaSi₂(10-12)", "rev-vdW-DF2": -0.28, "r²SCAN+rVV10": -0.24, "optB88-vdW": -0.41, "RPBE": -0.26}, {"member": "TiSi(210)", "rev-vdW-DF2": 0.14, "r²SCAN+rVV10": 0.2, "optB88-vdW": 0.15, "RPBE": 0.23}, {"member": "Ti₅Si₃(0001)", "note": "SiH3SiH* has no spin in r²SCAN+rVV10, which would make the slab a stronger magnet. Its energy includes rev-vdW-DF2's change with spin less the clean slab's, of -0.01 eV. SiH3SiH* had the program's warning on its electronic state: unconfirmed state. SiH3* has no spin in r²SCAN+rVV10, which would make the slab a stronger magnet. Its energy includes rev-vdW-DF2's change with spin less the clean slab's, of -0.02 eV. SiH3* had the program's warning on its electronic state: unconfirmed state. SiH* has no spin in r²SCAN+rVV10, which would make the slab a stronger magnet. Its energy includes rev-vdW-DF2's change with spin less the clean slab's, of -0.01 eV. SiH* had the program's warning on its electronic state: unconfirmed state.", "rev-vdW-DF2": -1.13, "r²SCAN+rVV10": -1.14, "optB88-vdW": -1.04, "RPBE": -0.89}, {"member": "ZrSi₂(021)", "note": "SiH3SiH* is 0.14 eV higher in rev-vdW-DF2 in the lowest pose found with no bond past the usual limit.", "rev-vdW-DF2": -0.68, "r²SCAN+rVV10": -0.87, "optB88-vdW": -0.69, "RPBE": -0.78}, {"member": "hexagonal MoSi₂(10-11)", "note": "SiH3SiH* moves an atom of the slab by 1.26 Å, so it doesn't simply lie on the face as that was cut.", "rev-vdW-DF2": -0.45, "r²SCAN+rVV10": -0.34, "optB88-vdW": -0.51, "RPBE": -0.54}, {"member": "tetragonal MoSi₂(110)", "rev-vdW-DF2": 0.13, "r²SCAN+rVV10": 0.12, "optB88-vdW": 0.06, "RPBE": 0.1}, {"member": "tetragonal MoSi₂(112)", "note": "SiH* moves distant atoms of the slab by up to 0.42 Å, so its energy may include a change of the face itself.", "rev-vdW-DF2": -0.31, "r²SCAN+rVV10": -0.37, "optB88-vdW": -0.23, "RPBE": -0.35}, {"member": "tetragonal WSi₂(112)", "rev-vdW-DF2": -0.3, "r²SCAN+rVV10": -0.36, "optB88-vdW": -0.3, "RPBE": -0.33}, {"member": "δ-Ni₂Si(100)", "rev-vdW-DF2": -0.47, "r²SCAN+rVV10": -0.58, "optB88-vdW": -0.54, "RPBE": -0.46}]}, {"quantity": "the barrier, as the rise from the reactants to the highest of them, the top and the products, in eV", "methods_and_checks": ["Plane-wave PAW DFT. rev-vdW-DF2 made the structures and vibrations, from starts that learned potentials proposed, and r²SCAN+rVV10, optB88-vdW and RPBE are single points on those structures. optB88-vdW is close kin to rev-vdW-DF2, so their agreement shows little, and RPBE has no dispersion, so it binds large fragments too weakly. A star marks what is adsorbed. Each fragment is alone in its cell on a clean face, where a film that grows is crowded and rough. Energies are electronic, with no zero-point energy unless they say so. Against 15 barriers of small molecules on Ru, Rh, Ir and NiAl, derived from measurements (three are those of functionals that match molecular beams, one of them RPBE), the mean absolute error was 0.41 eV (46% of the mean size) in rev-vdW-DF2, 0.50 (55%) in r²SCAN+rVV10, 0.35 (39%) in optB88-vdW and 0.16 (18%) in RPBE. On average rev-vdW-DF2 put the 7 from the gas 0.56 eV (77%) too low, the 5 splittings on the surface 0.29 eV (31%) too low and the 3 recombinations 0.28 eV (22%) too high. In rev-vdW-DF2, 29 differences between them of over 0.2 eV (0.87 on average) were 58% off, and 86% had the right sign. So rev-vdW-DF2 missed our pass mark (0.2 eV and 25%, with differences under 50% off and 85% right in sign). RPBE met it. Trends between faces are barely tested. No measured case had a halogen, a precursor or a large ligand, or was on Mo or a silicide."], "members": [{"member": "C49-TiSi₂(021)", "r²SCAN+rVV10": 0.49, "optB88-vdW": 0.49, "RPBE": 0.4}, {"member": "C54-TiSi₂(111)", "note": "On a rigid slab the saddle has no imaginary mode, so its lowest one is left out of the rates.", "rev-vdW-DF2": 0.3, "r²SCAN+rVV10": 0.28, "optB88-vdW": 0.52, "RPBE": 0.53}, {"member": "C54-TiSi₂(131)", "rev-vdW-DF2": 0.08, "r²SCAN+rVV10": 0.09, "optB88-vdW": 0.09, "RPBE": 0.12}, {"member": "CoSi(100)", "rev-vdW-DF2": 0.37, "r²SCAN+rVV10": 0.35, "optB88-vdW": 0.37, "RPBE": 0.41}, {"member": "CoSi₂(110)", "rev-vdW-DF2": 1.02, "r²SCAN+rVV10": 1.16, "optB88-vdW": 0.93, "RPBE": 0.9}, {"member": "CoSi₂(111)", "note": "The Si–Si distance is already 3.19 Å in the minimum before this saddle, which is past what counts as a bond. ", "rev-vdW-DF2": 0.43, "r²SCAN+rVV10": 0.26, "optB88-vdW": 0.58, "RPBE": 0.62}, {"member": "CsCl-type RuSi(110)", "note": "The Si–Si distance is already 3.00 Å in the minimum before this saddle, as such a bond is stretched in the reactant too. SiH3SiH* is 0.37 eV higher in rev-vdW-DF2 in the lowest pose found with no bond past the usual limit.", "rev-vdW-DF2": 0.66, "r²SCAN+rVV10": 0.68, "optB88-vdW": 0.63, "RPBE": 0.62}, {"member": "HfSi(210)", "rev-vdW-DF2": 0.6, "r²SCAN+rVV10": 0.69, "optB88-vdW": 0.72, "RPBE": 0.72}, {"member": "IrSi(011)", "rev-vdW-DF2": 0.63, "r²SCAN+rVV10": 0.55, "optB88-vdW": 0.75, "RPBE": 0.59}, {"member": "MnP-type RhSi(011)", "rev-vdW-DF2": 0.59, "r²SCAN+rVV10": 0.61, "optB88-vdW": 0.57, "RPBE": 0.65}, {"member": "Mo₃Si(110)", "rev-vdW-DF2": 0.44, "r²SCAN+rVV10": 0.54, "optB88-vdW": 0.38, "RPBE": 0.47}, {"member": "Mo₅Si₃(110)", "note": "The saddle's mode hardly changes the reacting Si–Si distance, so it's mainly another motion, such as a turn, a slide or an approach to the slab.", "rev-vdW-DF2": 0.46, "r²SCAN+rVV10": 0.56, "optB88-vdW": 0.49, "RPBE": 0.62}, {"member": "NbSi₂(10-12)", "rev-vdW-DF2": 0.53, "r²SCAN+rVV10": 0.71, "optB88-vdW": 0.49, "RPBE": 0.59}, {"member": "NiSi(010)", "note": "The saddle's mode hardly changes the reacting Si–Si distance, so it's mainly another motion, such as a turn, a slide or an approach to the slab. SiH3* has a pose 0.10 eV lower in rev-vdW-DF2 that counts as broken, though its Si–H distance is only 2.08 Å, so its energy depends on where a bond is taken to end. On a rigid slab the saddle has no imaginary mode, so its lowest one is left out of the rates.", "r²SCAN+rVV10": 0.58, "optB88-vdW": 0.43, "RPBE": 0.47}, {"member": "NiSi(111)", "note": "The top moves an atom of the slab by 0.77 Å, so it doesn't simply lie on the face as that was cut.", "rev-vdW-DF2": 0.27, "r²SCAN+rVV10": 0.15, "optB88-vdW": 0.38, "RPBE": 0.39}, {"member": "NiSi₂(111)", "rev-vdW-DF2": 0.31, "r²SCAN+rVV10": 0.31, "optB88-vdW": 0.33, "RPBE": 0.33}, {"member": "PtSi(011)", "rev-vdW-DF2": 0.46, "r²SCAN+rVV10": 0.38, "optB88-vdW": 0.5, "RPBE": 0.35}, {"member": "ScSi(010)", "note": "On a rigid slab the saddle has no imaginary mode, so its lowest one is left out of the rates.", "rev-vdW-DF2": 0.31, "r²SCAN+rVV10": 0.32, "optB88-vdW": 0.37, "RPBE": 0.37}, {"member": "TaSi₂(10-12)", "rev-vdW-DF2": 0.61, "r²SCAN+rVV10": 0.77, "optB88-vdW": 0.39, "RPBE": 0.63}, {"member": "TiSi(210)", "rev-vdW-DF2": 0.35, "r²SCAN+rVV10": 0.46, "optB88-vdW": 0.43, "RPBE": 0.52}, {"member": "Ti₅Si₃(0001)", "note": "SiH3SiH* has no spin in r²SCAN+rVV10, which would make the slab a stronger magnet. Its energy includes rev-vdW-DF2's change with spin less the clean slab's, of -0.01 eV. SiH3SiH* had the program's warning on its electronic state: unconfirmed state. SiH3* has no spin in r²SCAN+rVV10, which would make the slab a stronger magnet. Its energy includes rev-vdW-DF2's change with spin less the clean slab's, of -0.02 eV. SiH3* had the program's warning on its electronic state: unconfirmed state. SiH* has no spin in r²SCAN+rVV10, which would make the slab a stronger magnet. Its energy includes rev-vdW-DF2's change with spin less the clean slab's, of -0.01 eV. SiH* had the program's warning on its electronic state: unconfirmed state. The top has no spin in r²SCAN+rVV10, which would make the slab a stronger magnet. Its energy includes rev-vdW-DF2's change with spin less the clean slab's, of -0.01 eV. The top had the program's warning on its electronic state: unconfirmed state. ", "rev-vdW-DF2": 0.23, "r²SCAN+rVV10": 0.33, "optB88-vdW": 0.32, "RPBE": 0.44}, {"member": "ZrSi₂(021)", "note": "SiH3SiH* is 0.14 eV higher in rev-vdW-DF2 in the lowest pose found with no bond past the usual limit. ", "rev-vdW-DF2": 0.54, "r²SCAN+rVV10": 0.53, "optB88-vdW": 0.56, "RPBE": 0.43}, {"member": "hexagonal MoSi₂(10-11)", "note": "SiH3SiH* moves an atom of the slab by 1.26 Å, so it doesn't simply lie on the face as that was cut. ", "rev-vdW-DF2": 0.54, "r²SCAN+rVV10": 0.71, "optB88-vdW": 0.44, "RPBE": 0.38}, {"member": "tetragonal MoSi₂(110)", "rev-vdW-DF2": 0.6, "r²SCAN+rVV10": 0.64, "optB88-vdW": 0.56, "RPBE": 0.6}, {"member": "tetragonal MoSi₂(112)", "note": "SiH* moves distant atoms of the slab by up to 0.42 Å, so its energy may include a change of the face itself.", "rev-vdW-DF2": 0.63, "r²SCAN+rVV10": 0.66, "optB88-vdW": 0.69, "RPBE": 0.66}, {"member": "tetragonal WSi₂(112)", "rev-vdW-DF2": 0.63, "r²SCAN+rVV10": 0.73, "optB88-vdW": 0.69, "RPBE": 0.64}, {"member": "δ-Ni₂Si(100)", "note": "The Si–Si distance is already 3.12 Å in the minimum before this saddle, which is past what counts as a bond.", "rev-vdW-DF2": 0.26, "r²SCAN+rVV10": 0.32, "optB88-vdW": 0.1, "RPBE": 0.23}]}]}